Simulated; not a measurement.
{"formula": "Ag2ZnIn2S5", "space_group": "Cm", "property": "large polarons", "method": {"name": "r²SCAN, by Fröhlich's model and Feynman's solution of it, from the band masses, the Born charges and the vibrations at Γ", "program": "dft", "known_error": "In our tests on six simple semiconductors and halides, the electrons' coupling lay within 20% of the value that follows from measurements in five (listed by Devreese, arXiv:cond-mat/0004497) and was half of it in CuCl (whose measured phonon we took from memory), and holes, edges of d or f bands and compounds of Pb, Bi or Po weren't tested."}, "notes": ["Spin–orbit coupling is left out. Where an edge is made of the levels of In, other than s levels, it can change that carrier's mass severalfold, and the other values change with the mass.", "Masses are in electron masses, at the polar phonons' energy from each band edge, and α is the Fröhlich coupling. The model leaves out short-range forces, which can trap a carrier whatever its α.", "Here k is in the reciprocal vectors of the cell that is given.", "The remaining notes are on the crystal's structure and ground state.", "r²SCAN puts Cu's and Ag's filled d levels too high, so such a compound's gap is typically 0.6 to 1.1 eV too narrow, and can close."], "caution": "Some of these results are doubtful; see the notes after them.", "structure": {"cell": {"a": 20.972, "b": 3.984, "c": 5.849, "beta": 106.12}, "sites": [["Ag", "2a", 0, 0, 0], ["Ag", "2a", 0.2118, 0, 0.206], ["Zn", "2a", 0.4117, 0, 0.4127], ["In", "2a", 0.6032, 0, 0.6118], ["In", "2a", 0.8092, 0, 0.8003], ["S", "2a", 0.1066, 0, 0.8678], ["S", "2a", 0.3167, 0, 0.067], ["S", "2a", 0.5033, 0, 0.2746], ["S", "2a", 0.7061, 0, 0.4747], ["S", "2a", 0.903, 0, 0.6209]], "relaxed_in": "r²SCAN", "starting_structure": "a calculated one, made by putting other elements into a structure from the Materials Project or the Crystallography Open Database and relaxing it with the learned potential PET-OMat"}, "values": {"electron_frohlich_coupling": 0.391, "electron_polaron_binding_meV": 14, "electron_polaron_mass_m_e": 0.16, "hole_frohlich_coupling": 1.11, "hole_polaron_binding_meV": 39, "hole_polaron_mass_m_e": 1.1, "mean_longitudinal_polar_phonon_meV": 35}, "ground_state": {"method": "r²SCAN", "program": "dft", "energy_above_hull_meV_per_atom": 21, "magnetic_order": "none"}, "notes_on_the_results": {"notes": ["ε∞ is 6.49 and ε₀ is 9.73, and 1/ε∞ − 1/ε₀, as a mean over directions, is 0.0512. The longitudinal polar modes that screen most lie between 25 and 43 meV.", "Electrons, at Γ: the conductivity mass is 0.15, and α uses ⟨√m⟩² = 0.15. Summed over the polar modes, α is 0.39, and with a mean phonon of 35 meV the length √(ħ/2mω) is 27.5 Å. The polaron is bound by 13.6 meV, and its mass is 0.16.", "Holes, at the zone-boundary point k = (1, 0, 0): the conductivity mass is 0.80, and α uses ⟨√m⟩² = 1.2. Summed over the polar modes, α is 1.11, and with a mean phonon of 35 meV the length √(ħ/2mω) is 9.5 Å. The polaron is bound by 39.3 meV, and its mass is 1.1. With the band's anisotropy, the coupling is taken to add to the polaron's mass as α = 1.73 would in a round band. By direction and band, the masses run from about 0.32 to 9.4 or more, so one mass stands for them only roughly.", "With so narrow a calculated gap, ε∞ and a light band's mass can be far off, and the polarons' values with them."]}, "run_times": {"this_property": ["r²SCAN DFPT Γ-point phonons, permittivity and Born charges with their ground state (10 atoms, 160 k-points, further k-points of its own for the field's response): 12 min on 4 vCPUs (Intel Xeon Platinum 8124M).", "r²SCAN single point with band energies, 2 runs (10 atoms, 96 k-points, bands at 105 k-points): 13 s each on 16 vCPUs (AMD EPYC).", "Together these used 54 vCPU-minutes."]}}